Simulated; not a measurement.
{"material": "amorphous Ca₀.₈La₀.₂O₁.₁ on Si", "family": "amorphous insulators on silicon, germanium and other cubic channels", "design": {"channel": "Si", "host": "Ca", "guest": "La", "share": 0.2, "nitrogen": 0}, "what": "one periodic stack of amorphous Ca₀.₈La₀.₂O₁.₁ and Si(001), with two interfaces", "formula": "Ca48La12O82Si88", "method": "A stack is periodic, with two abrupt interfaces on Si(001), and has no native oxide, interlayer, hydrogen or fixed charge. The insulator has just enough extra anions to take the electrons of the faces' cut bonds. The insulator was melted and quenched between the faces by the learned potential PET-MAD, with every mass set to 25 u, under restraints that keep the channel whole, its back bonds free of anions, the anions apart and the film unpolarised. Then r²SCAN relaxed it for up to about eight steps at one k-point, with the channel's inner planes held, and lined up the two sides by the potentials at their atoms. The insulator's edges are medians over 6 cells of the glass alone, which PET-MAD quenched and r²SCAN relaxed. They are from PBE0 with 1/ε∞ of exact exchange, in one snapshot of PET-MAD's zero-point and 300 K vibrations. The channel's edges are HSE06's at r²SCAN's lattice, with the valence edge raised as spin–orbit coupling raises r²SCAN's. The code is our DFT code, but for the channel's lattice and spin–orbit shift and the glass's ε∞, which are VASP's.", "check_against_measurements": {"summary": "This method failed its check, against internal photoemission from one group on 12 channels and photoemission from seven groups on silicon. Between channels, a change in the insulator's conduction edge over the channel's valence edge was 0.68 eV off (root mean square), where 0.5 was allowed and predicting no change gives 0.70. A change of insulator was 0.69 eV off for electrons, against 0.64, and 0.87 for holes, against 0.92. Without silica, both were about twice as far off as predicting no change. Against internal photoemission, the conduction edges of insulators other than silica lay 0.5 eV too low on silicon, on average, and 0.5 eV too high on germanium. Barriers for holes were 0.7 eV too high on average, and Al₂O₃'s and HfO₂'s on silicon 0.9 to 2.3 eV too high. Nine of the alloy channels weren't compared, SiGe among them. The channel's gap, which the barrier for electrons subtracts, is unchecked, as are the density, the permittivity and the bonds.", "properties": {}}, "caveats": ["The potential feels no long-range field, and it sets where the ions near the interface end up, and so the interface's dipole. Melting eight pairs again in r²SCAN moved their mean barriers by up to 0.7 eV, and the standard errors leave that out.", "A stack has a gap if r²SCAN gives it over 0.3 eV at its one k-point. The others are averaged in, and the mean is unsound if they are the majority.", "By our own rule, a cell is partly crystallised if its cations' strongest Bragg peak is over half a perfect crystal's. Glassy ones have 0.15 to 0.4 of it, and some lie between.", "The hybrid's gaps of these glasses can miss those of real films by about 2 eV either way. Silica's is 9.9 eV against a measured 8.9 (Afanas'ev and Stesmans, 2000)."], "this_stack": {"electron_barrier_ev": 0.891, "hole_barrier_ev": 2.668, "r2scan_gap_at_one_k_point_ev": 0.833}, "mean_of_all_stacks": {"electron_barrier_ev": 1.241, "hole_barrier_ev": 2.318, "percent_with_a_gap": 90.0}, "partly_crystallised": false, "strongest_bragg_peak_of_the_cations": 0.354, "mean_atom_of_the_channel_faces": {"bonds_to_insulator_anions": 2.062, "bonds_to_insulator_cations": 0.0, "bonds_along_the_face": 0.0, "share_with_under_four_bonds": 0.0}, "largest_force_left_ev_angstrom": 0.131, "quench_ps": 14.1, "structure_from_learned_potential": {"lattice_angstrom": [[10.88, 0.0, 0.0], [0.0, 10.88, 0.0], [0.0, 0.0, 35.272]], "sites_fractional": [["Si", 0.9747, 0.9764, 0.3863], ["Si", 0.275, 0.2606, 0.3901], ["Si", 0.022, 0.513, 0.3849], ["Si", 0.2254, 0.7302, 0.3839], ["Si", 0.524, 0.0213, 0.3862], ["Si", 0.7323, 0.2292, 0.379], ["Si", 0.4198, 0.493, 0.4097], ["Si", 0.759, 0.7738, 0.3851], ["Si", 0.1344, 0.3708, 0.3491], ["Si", 0.3768, 0.1239, 0.3482], ["Si", 0.1216, 0.8758, 0.3469], ["Si", 0.3783, 0.6146, 0.3522], ["Si", 0.6165, 0.3803, 0.3483], ["Si", 0.8774, 0.1177, 0.3454], ["Si", 0.6243, 0.8797, 0.3459], ["Si", 0.8679, 0.6194, 0.3491], ["Si", 0.0033, 0.2503, 0.3095], ["Si", 0.2497, 0.0007, 0.3092], ["Si", 0.9956, 0.7469, 0.3093], ["Si", 0.2532, 0.4994, 0.3095], ["Si", 0.5008, 0.2522, 0.3089], ["Si", 0.7501, 0.999, 0.3067], ["Si", 0.4981, 0.7455, 0.3106], ["Si", 0.7458, 0.4953, 0.3091], ["Si", 0.125, 0.125, 0.2699], ["Si", 0.375, 0.375, 0.2699], ["Si", 0.125, 0.625, 0.2699], ["Si", 0.375, 0.875, 0.2699], ["Si", 0.625, 0.125, 0.2699], ["Si", 0.875, 0.375, 0.2699], ["Si", 0.625, 0.625, 0.2699], ["Si", 0.875, 0.875, 0.2699], ["Si", 0.0, 0.0, 0.2313], ["Si", 0.25, 0.25, 0.2313], ["Si", 0.0, 0.5, 0.2313], ["Si", 0.25, 0.75, 0.2313], ["Si", 0.5, 0.0, 0.2313], ["Si", 0.75, 0.25, 0.2313], ["Si", 0.5, 0.5, 0.2313], ["Si", 0.75, 0.75, 0.2313], ["Si", 0.125, 0.375, 0.1928], ["Si", 0.375, 0.125, 0.1928], ["Si", 0.125, 0.875, 0.1928], ["Si", 0.375, 0.625, 0.1928], ["Si", 0.625, 0.375, 0.1928], ["Si", 0.875, 0.125, 0.1928], ["Si", 0.625, 0.875, 0.1928], ["Si", 0.875, 0.625, 0.1928], ["Si", 0.0, 0.25, 0.1542], ["Si", 0.25, 0.0, 0.1542], ["Si", 0.0, 0.75, 0.1542], ["Si", 0.25, 0.5, 0.1542], ["Si", 0.5, 0.25, 0.1542], ["Si", 0.75, 0.0, 0.1542], ["Si", 0.5, 0.75, 0.1542], ["Si", 0.75, 0.5, 0.1542], ["Si", 0.125, 0.125, 0.1157], ["Si", 0.375, 0.375, 0.1157], ["Si", 0.125, 0.625, 0.1157], ["Si", 0.375, 0.875, 0.1157], ["Si", 0.625, 0.125, 0.1157], ["Si", 0.875, 0.375, 0.1157], ["Si", 0.625, 0.625, 0.1157], ["Si", 0.875, 0.875, 0.1157], ["Si", 0.001, 0.0039, 0.0759], ["Si", 0.2441, 0.2549, 0.077], ["Si", 0.9989, 0.5054, 0.0762], ["Si", 0.2521, 0.7473, 0.0757], ["Si", 0.502, 0.0006, 0.0786], ["Si", 0.7544, 0.2441, 0.0765], ["Si", 0.506, 0.4972, 0.0761], ["Si", 0.7503, 0.7479, 0.0766], ["Si", 0.1278, 0.3888, 0.0366], ["Si", 0.3741, 0.1254, 0.0424], ["Si", 0.1233, 0.8745, 0.038], ["Si", 0.3909, 0.6306, 0.0367], ["Si", 0.6282, 0.3622, 0.0377], ["Si", 0.8865, 0.1352, 0.0345], ["Si", 0.6317, 0.8829, 0.0398], ["Si", 0.8721, 0.6248, 0.0357], ["Si", 0.988, 0.2905, 0.995], ["Si", 0.2707, 0.987, 0.0038], ["Si", 0.981, 0.7725, 0.9982], ["Si", 0.2879, 0.4854, 0.9999], ["Si", 0.4814, 0.2507, 0.0001], ["Si", 0.7712, 0.9893, 0.0004], ["Si", 0.4929, 0.7856, 0.9987], ["Si", 0.7601, 0.4762, 0.9992], ["O", 0.8938, 0.9034, 0.8913], ["Ca", 0.1499, 0.9432, 0.7259], ["Ca", 0.7931, 0.2854, 0.6273], ["O", 0.0083, 0.2167, 0.5108], ["O", 0.4611, 0.2699, 0.8087], ["Ca", 0.434, 0.9812, 0.9319], ["Ca", 0.0316, 0.3161, 0.8947], ["Ca", 0.2539, 0.6709, 0.6729], ["La", 0.6706, 0.2936, 0.8328], ["O", 0.2738, 0.9009, 0.6677], ["O", 0.1419, 0.1558, 0.6864], ["O", 0.4535, 0.8787, 0.8021], ["O", 0.123, 0.777, 0.8777], ["La", 0.786, 0.8521, 0.5884], ["O", 0.3797, 0.3631, 0.9917], ["Ca", 0.2706, 0.2535, 0.9425], ["O", 0.5782, 0.8922, 0.5832], ["Ca", 0.8478, 0.8559, 0.4678], ["Ca", 0.077, 0.3466, 0.6615], ["O", 0.0282, 0.3741, 0.7335], ["O", 0.6094, 0.4117, 0.703], ["O", 0.405, 0.2173, 0.7247], ["Ca", 0.4862, 0.7522, 0.4433], ["O", 0.3063, 0.9857, 0.8846], ["Ca", 0.1954, 0.5902, 0.582], ["Ca", 0.6036, 0.028, 0.529], ["O", 0.599, 0.4421, 0.8767], ["O", 0.2395, 0.4329, 0.6285], ["O", 0.4005, 0.638, 0.8792], ["Ca", 0.8731, 0.0873, 0.8601], ["O", 0.4155, 0.1297, 0.5634], ["O", 0.4834, 0.7113, 0.5064], ["Ca", 0.9666, 0.3559, 0.798], ["O", 0.491, 0.1899, 0.9574], ["O", 0.0057, 0.5183, 0.565], ["Ca", 0.3062, 0.8004, 0.8492], ["O", 0.7453, 0.6731, 0.8923], ["O", 0.5159, 0.5747, 0.7925], ["O", 0.8705, 0.8712, 0.3984], ["La", 0.6737, 0.6018, 0.6719], ["O", 0.0377, 0.7366, 0.9579], ["Ca", 0.1556, 0.5426, 0.7563], ["Ca", 0.4138, 0.4351, 0.6658], ["Ca", 0.4466, 0.8378, 0.6339], ["La", 0.6938, 0.9055, 0.7041], ["O", 0.7078, 0.022, 0.96], ["O", 0.8033, 0.1855, 0.685], ["O", 0.6811, 0.5196, 0.9632], ["O", 0.0689, 0.1194, 0.875], ["O", 0.5049, 0.4616, 0.5584], ["O", 0.2747, 0.9823, 0.4932], ["Ca", 0.4932, 0.5666, 0.9316], ["O", 0.6983, 0.7405, 0.4262], ["O", 0.9373, 0.9465, 0.7121], ["O", 0.8304, 0.6183, 0.7194], ["O", 0.1571, 0.7309, 0.7252], ["O", 0.2483, 0.3267, 0.8849], ["La", 0.9169, 0.7234, 0.8569], ["O", 0.9177, 0.6727, 0.4753], ["Ca", 0.1386, 0.6147, 0.9164], ["O", 0.0813, 0.6902, 0.6381], ["Ca", 0.8564, 0.565, 0.5253], ["O", 0.5458, 0.5091, 0.4344], ["O", 0.7949, 0.9491, 0.523], ["Ca", 0.6455, 0.3282, 0.5368], ["O", 0.8715, 0.3832, 0.9819], ["O", 0.2291, 0.0622, 0.7745], ["O", 0.967, 0.9621, 0.6024], ["O", 0.2637, 0.6409, 0.8039], ["Ca", 0.9089, 0.1006, 0.5563], ["La", 0.3325, 0.4618, 0.8403], ["O", 0.4785, 0.6316, 0.6429], ["O", 0.4778, 0.2507, 0.642], ["La", 0.3289, 0.1738, 0.5067], ["O", 0.7832, 0.781, 0.6531], ["Ca", 0.1488, 0.8713, 0.6164], ["Ca", 0.9661, 0.7426, 0.6941], ["Ca", 0.7887, 0.479, 0.9081], ["Ca", 0.6452, 0.9431, 0.8149], ["O", 0.7537, 0.6476, 0.5756], ["O", 0.8701, 0.8763, 0.9878], ["Ca", 0.7146, 0.6279, 0.7699], ["La", 0.3896, 0.5135, 0.503], ["O", 0.3131, 0.5392, 0.4385], ["Ca", 0.3191, 0.818, 0.5278], ["O", 0.5881, 0.7358, 0.7226], ["O", 0.396, 0.3428, 0.4044], ["O", 0.1826, 0.3708, 0.7999], ["O", 0.7456, 0.4232, 0.4904], ["Ca", 0.4351, 0.0822, 0.7745], ["O", 0.0186, 0.0244, 0.4279], ["O", 0.5419, 0.2043, 0.4958], ["O", 0.2439, 0.0476, 0.9625], ["O", 0.6259, 0.1307, 0.3981], ["O", 0.1109, 0.6335, 0.3935], ["O", 0.379, 0.8855, 0.991], ["O", 0.715, 0.1701, 0.5745], ["Ca", 0.7506, 0.8253, 0.9323], ["O", 0.7675, 0.4255, 0.7851], ["O", 0.8689, 0.1806, 0.8039], ["O", 0.546, 0.0014, 0.6674], ["Ca", 0.6107, 0.3061, 0.4471], ["Ca", 0.1954, 0.243, 0.7456], ["O", 0.0622, 0.2572, 0.9569], ["Ca", 0.3784, 0.3262, 0.5889], ["O", 0.9922, 0.4619, 0.4275], ["Ca", 0.8572, 0.1106, 0.7461], ["O", 0.466, 0.9579, 0.4234], ["O", 0.7962, 0.2823, 0.4179], ["Ca", 0.5552, 0.0925, 0.6086], ["O", 0.9845, 0.5219, 0.8838], ["Ca", 0.5955, 0.1961, 0.6953], ["Ca", 0.3381, 0.1063, 0.6728], ["O", 0.3045, 0.7718, 0.5893], ["Ca", 0.0748, 0.3338, 0.5604], ["O", 0.6536, 0.088, 0.8638], ["Ca", 0.917, 0.5939, 0.615], ["O", 0.2276, 0.6352, 0.5164], ["La", 0.9925, 0.2439, 0.45], ["O", 0.2735, 0.529, 0.9566], ["O", 0.9825, 0.2377, 0.611], ["O", 0.7482, 0.7657, 0.8149], ["Ca", 0.5437, 0.6597, 0.572], ["O", 0.8509, 0.4563, 0.6542], ["La", 0.4831, 0.4014, 0.7555], ["Ca", 0.7839, 0.5411, 0.4398], ["O", 0.653, 0.0486, 0.7537], ["Ca", 0.1212, 0.63, 0.4615], ["Ca", 0.2407, 0.1477, 0.8431], ["Ca", 0.5935, 0.6386, 0.8505], ["O", 0.2132, 0.2053, 0.4288], ["La", 0.0999, 0.9512, 0.9129], ["Ca", 0.6745, 0.1825, 0.921], ["O", 0.5424, 0.7681, 0.9554], ["O", 0.8231, 0.2781, 0.8884], ["La", 0.3985, 0.7257, 0.761], ["O", 0.3323, 0.5168, 0.7207], ["Ca", 0.832, 0.4085, 0.7181], ["Ca", 0.2461, 0.9863, 0.4322], ["O", 0.2619, 0.7817, 0.4257], ["O", 0.264, 0.3588, 0.5361], ["Ca", 0.9698, 0.0772, 0.658]]}, "structure_after_r2scan": {"lattice_angstrom": [[10.88, 0.0, 0.0], [0.0, 10.88, 0.0], [0.0, 0.0, 35.272]], "sites_fractional": [["Si", 0.9713, 0.9779, 0.3854], ["Si", 0.2717, 0.2609, 0.3891], ["Si", 0.0185, 0.5176, 0.3842], ["Si", 0.2212, 0.7319, 0.3839], ["Si", 0.5208, 0.0243, 0.3859], ["Si", 0.7311, 0.2294, 0.379], ["Si", 0.3921, 0.4957, 0.4101], ["Si", 0.7567, 0.7749, 0.3836], ["Si", 0.1316, 0.3733, 0.3492], ["Si", 0.3756, 0.1265, 0.3473], ["Si", 0.1209, 0.8792, 0.3468], ["Si", 0.369, 0.6144, 0.3525], ["Si", 0.6176, 0.3849, 0.3495], ["Si", 0.8752, 0.1193, 0.3453], ["Si", 0.6204, 0.8812, 0.3455], ["Si", 0.8652, 0.6203, 0.3478], ["Si", 0.0026, 0.2504, 0.3093], ["Si", 0.25, 0.0016, 0.3088], ["Si", 0.9958, 0.7477, 0.3091], ["Si", 0.2508, 0.4988, 0.3089], ["Si", 0.5034, 0.2549, 0.3092], ["Si", 0.7491, 0.9984, 0.3065], ["Si", 0.4954, 0.7437, 0.3108], ["Si", 0.7454, 0.4935, 0.3084], ["Si", 0.125, 0.125, 0.2699], ["Si", 0.375, 0.375, 0.2699], ["Si", 0.125, 0.625, 0.2699], ["Si", 0.375, 0.875, 0.2699], ["Si", 0.625, 0.125, 0.2699], ["Si", 0.875, 0.375, 0.2699], ["Si", 0.625, 0.625, 0.2699], ["Si", 0.875, 0.875, 0.2699], ["Si", 0.0, 0.0, 0.2313], ["Si", 0.25, 0.25, 0.2313], ["Si", 0.0, 0.5, 0.2313], ["Si", 0.25, 0.75, 0.2313], ["Si", 0.5, 0.0, 0.2313], ["Si", 0.75, 0.25, 0.2313], ["Si", 0.5, 0.5, 0.2313], ["Si", 0.75, 0.75, 0.2313], ["Si", 0.125, 0.375, 0.1928], ["Si", 0.375, 0.125, 0.1928], ["Si", 0.125, 0.875, 0.1928], ["Si", 0.375, 0.625, 0.1928], ["Si", 0.625, 0.375, 0.1928], ["Si", 0.875, 0.125, 0.1928], ["Si", 0.625, 0.875, 0.1928], ["Si", 0.875, 0.625, 0.1928], ["Si", 0.0, 0.25, 0.1542], ["Si", 0.25, 0.0, 0.1542], ["Si", 0.0, 0.75, 0.1542], ["Si", 0.25, 0.5, 0.1542], ["Si", 0.5, 0.25, 0.1542], ["Si", 0.75, 0.0, 0.1542], ["Si", 0.5, 0.75, 0.1542], ["Si", 0.75, 0.5, 0.1542], ["Si", 0.125, 0.125, 0.1157], ["Si", 0.375, 0.375, 0.1157], ["Si", 0.125, 0.625, 0.1157], ["Si", 0.375, 0.875, 0.1157], ["Si", 0.625, 0.125, 0.1157], ["Si", 0.875, 0.375, 0.1157], ["Si", 0.625, 0.625, 0.1157], ["Si", 0.875, 0.875, 0.1157], ["Si", 0.9999, 0.0041, 0.0761], ["Si", 0.2436, 0.2551, 0.0773], ["Si", 0.9973, 0.506, 0.0761], ["Si", 0.2507, 0.7488, 0.0759], ["Si", 0.5008, 0.001, 0.0786], ["Si", 0.7527, 0.2456, 0.0766], ["Si", 0.5037, 0.4985, 0.076], ["Si", 0.7495, 0.7483, 0.0766], ["Si", 0.1251, 0.3867, 0.037], ["Si", 0.3718, 0.1254, 0.0424], ["Si", 0.121, 0.8749, 0.038], ["Si", 0.3866, 0.6314, 0.0365], ["Si", 0.6247, 0.3632, 0.0378], ["Si", 0.8834, 0.1346, 0.0349], ["Si", 0.6282, 0.8818, 0.0398], ["Si", 0.8694, 0.6247, 0.0353], ["Si", 0.9841, 0.289, 0.9956], ["Si", 0.2673, 0.9883, 0.0037], ["Si", 0.9776, 0.7742, 0.9984], ["Si", 0.2816, 0.4856, 0.0002], ["Si", 0.4768, 0.2527, 0.0001], ["Si", 0.7673, 0.9893, 0.0009], ["Si", 0.4882, 0.7862, 0.9985], ["Si", 0.7561, 0.4755, 0.999], ["O", 0.8812, 0.9073, 0.8906], ["Ca", 0.1289, 0.9534, 0.7254], ["Ca", 0.7754, 0.2932, 0.6253], ["O", 0.9932, 0.2279, 0.5102], ["O", 0.4469, 0.275, 0.8074], ["Ca", 0.4231, 0.9883, 0.931], ["Ca", 0.0193, 0.3188, 0.8953], ["Ca", 0.2344, 0.6868, 0.6746], ["La", 0.6547, 0.2996, 0.8323], ["O", 0.2537, 0.9075, 0.6671], ["O", 0.1229, 0.1619, 0.6853], ["O", 0.4387, 0.8844, 0.8029], ["O", 0.1099, 0.782, 0.8775], ["La", 0.7682, 0.8619, 0.5862], ["O", 0.3772, 0.3664, 0.9916], ["Ca", 0.2622, 0.2599, 0.9425], ["O", 0.5614, 0.9009, 0.5814], ["Ca", 0.8455, 0.8661, 0.4664], ["Ca", 0.0617, 0.351, 0.6596], ["O", 0.0085, 0.3798, 0.7329], ["O", 0.5874, 0.4206, 0.7032], ["O", 0.3848, 0.222, 0.7232], ["Ca", 0.4892, 0.7584, 0.4429], ["O", 0.2922, 0.99, 0.8844], ["Ca", 0.182, 0.5994, 0.5811], ["Ca", 0.5904, 0.0402, 0.5256], ["O", 0.5847, 0.4494, 0.8764], ["O", 0.2201, 0.43, 0.6238], ["O", 0.3842, 0.6423, 0.8799], ["Ca", 0.8597, 0.0912, 0.859], ["O", 0.4066, 0.1381, 0.5595], ["O", 0.4716, 0.7213, 0.5061], ["Ca", 0.9503, 0.3597, 0.7975], ["O", 0.4858, 0.1933, 0.9571], ["O", 0.9929, 0.5262, 0.5649], ["Ca", 0.2924, 0.8052, 0.8496], ["O", 0.7343, 0.6777, 0.8914], ["O", 0.4996, 0.5798, 0.7923], ["O", 0.8675, 0.8721, 0.397], ["La", 0.6517, 0.6086, 0.6706], ["O", 0.0337, 0.7414, 0.9575], ["Ca", 0.1352, 0.551, 0.7563], ["Ca", 0.3899, 0.4443, 0.6628], ["Ca", 0.4262, 0.8446, 0.6308], ["La", 0.6708, 0.9138, 0.7022], ["O", 0.704, 0.024, 0.9605], ["O", 0.7832, 0.1945, 0.6833], ["O", 0.6772, 0.5164, 0.9625], ["O", 0.0543, 0.1238, 0.8745], ["O", 0.4914, 0.4696, 0.5562], ["O", 0.2579, 0.9909, 0.4915], ["Ca", 0.4842, 0.5656, 0.9311], ["O", 0.696, 0.7415, 0.4248], ["O", 0.9165, 0.9558, 0.711], ["O", 0.8113, 0.6246, 0.7187], ["O", 0.1348, 0.7423, 0.7265], ["O", 0.2351, 0.3294, 0.8844], ["La", 0.9043, 0.7284, 0.856], ["O", 0.9096, 0.6807, 0.4752], ["Ca", 0.131, 0.6185, 0.9159], ["O", 0.0643, 0.6978, 0.6387], ["Ca", 0.8449, 0.5731, 0.5245], ["O", 0.5113, 0.5257, 0.4368], ["O", 0.7817, 0.9582, 0.5212], ["Ca", 0.6323, 0.3374, 0.5337], ["O", 0.8683, 0.3822, 0.9829], ["O", 0.2123, 0.069, 0.774], ["O", 0.9479, 0.9704, 0.6013], ["O", 0.2471, 0.6452, 0.8037], ["Ca", 0.8939, 0.1103, 0.5543], ["La", 0.3177, 0.4658, 0.8401], ["O", 0.4574, 0.6382, 0.6405], ["O", 0.4605, 0.2595, 0.6396], ["La", 0.3176, 0.1826, 0.5022], ["O", 0.7634, 0.7881, 0.652], ["Ca", 0.1278, 0.8787, 0.6158], ["Ca", 0.9439, 0.7517, 0.6938], ["Ca", 0.7771, 0.4835, 0.9065], ["Ca", 0.6312, 0.9485, 0.814], ["O", 0.741, 0.657, 0.5739], ["O", 0.8667, 0.8774, 0.9878], ["Ca", 0.6957, 0.6321, 0.7691], ["La", 0.375, 0.5229, 0.5008], ["O", 0.2746, 0.5169, 0.4378], ["Ca", 0.3047, 0.8278, 0.526], ["O", 0.5667, 0.7428, 0.7214], ["O", 0.393, 0.3432, 0.4036], ["O", 0.17, 0.3766, 0.7981], ["O", 0.7299, 0.4392, 0.4889], ["Ca", 0.419, 0.09, 0.7735], ["O", 0.0115, 0.0252, 0.4278], ["O", 0.5301, 0.2191, 0.4918], ["O", 0.2375, 0.0501, 0.9626], ["O", 0.6232, 0.1328, 0.3976], ["O", 0.1004, 0.6428, 0.3935], ["O", 0.3764, 0.8882, 0.9902], ["O", 0.6998, 0.1787, 0.5723], ["Ca", 0.7422, 0.827, 0.9326], ["O", 0.7546, 0.4312, 0.7852], ["O", 0.8527, 0.1835, 0.8029], ["O", 0.5244, 0.0101, 0.6652], ["Ca", 0.5972, 0.3222, 0.443], ["Ca", 0.1763, 0.2491, 0.7445], ["O", 0.0543, 0.2558, 0.9566], ["Ca", 0.3666, 0.3319, 0.5851], ["O", 0.9846, 0.4666, 0.4267], ["Ca", 0.8346, 0.1188, 0.7446], ["O", 0.4633, 0.9631, 0.4237], ["O", 0.7915, 0.2828, 0.4186], ["Ca", 0.5384, 0.1006, 0.6059], ["O", 0.9738, 0.5269, 0.883], ["Ca", 0.5747, 0.2068, 0.693], ["Ca", 0.3195, 0.1132, 0.6709], ["O", 0.2822, 0.7857, 0.5876], ["Ca", 0.066, 0.3418, 0.5605], ["O", 0.6401, 0.0913, 0.8639], ["Ca", 0.9002, 0.6024, 0.6143], ["O", 0.2153, 0.6441, 0.5158], ["La", 0.9874, 0.2467, 0.4488], ["O", 0.2611, 0.5239, 0.9564], ["O", 0.9657, 0.2459, 0.6105], ["O", 0.733, 0.7699, 0.814], ["Ca", 0.5331, 0.6671, 0.5686], ["O", 0.8243, 0.4658, 0.6524], ["La", 0.4551, 0.4095, 0.7539], ["Ca", 0.7847, 0.5489, 0.439], ["O", 0.6328, 0.0548, 0.7528], ["Ca", 0.1076, 0.6311, 0.4612], ["Ca", 0.2266, 0.1505, 0.8427], ["Ca", 0.5789, 0.6453, 0.8503], ["O", 0.2095, 0.2039, 0.4276], ["La", 0.0873, 0.9559, 0.913], ["Ca", 0.668, 0.1839, 0.9215], ["O", 0.5369, 0.7642, 0.9553], ["O", 0.8111, 0.2828, 0.8869], ["La", 0.3807, 0.7343, 0.7616], ["O", 0.306, 0.5244, 0.7183], ["Ca", 0.814, 0.4166, 0.7167], ["Ca", 0.2392, 0.9841, 0.4305], ["O", 0.2655, 0.7782, 0.4256], ["O", 0.2514, 0.3629, 0.5329], ["Ca", 0.9491, 0.0848, 0.6571]]}, "definitions": "The barrier for holes is the channel's valence edge less the insulator's, and that for electrons is the insulator's conduction edge less the channel's. By our own rule, the glass's valence edge passes over one filled level for every 20 anions, which in oxides usually puts it 0.2 to 0.7 eV under the highest, and with nitrogen can put it further. Its conduction edge passes over up to as many empty levels that are spread over fewer than ten atoms.", "run_times": ["r²SCAN and HSE06 on the channel's crystal in our DFT code (8 atoms): 26 s on 16 vCPUs (Intel Xeon).", "melt, quench and vibrations of the glass with PET-MAD, 6 runs (105 atoms): 1,251 to 3,013 s each on 4 vCPUs (AMD EPYC, Intel Xeon).", "r²SCAN relaxation of the glass in our DFT code, 6 runs (105 atoms): 116 to 1,186 s each on 16 vCPUs (AMD EPYC, Intel Xeon).", "levels of the glass in our DFT code, once with HSE06 and twice with dielectric-dependent PBE0, 6 runs (105 atoms): 296 to 961 s each on 16 vCPUs (AMD EPYC, Intel Xeon).", "melt and quench of the insulator on the channel with PET-MAD, 10 runs (230 atoms): 523 to 1,324 s each on 16 vCPUs (AMD EPYC, Intel Xeon).", "r²SCAN relaxation of the stack in our DFT code, 10 runs (230 atoms): 202 to 426 s each on 16 vCPUs (AMD EPYC, Intel Xeon)."]}